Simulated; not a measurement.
{"formula": "WO3", "space_group": "P2_1/c", "property": "relaxed structure and formation energy", "method": {"name": "r²SCAN", "program": "our DFT code", "known_error": "On oxides and halides in our tests, it missed measured formation enthalpies by 0.07 eV per atom and volumes by 1% on average. Its competing phases and elements may have used one too. Put on one zero, their energies agreed within 0.13 meV per atom in nine of ten, but about one magnetic run in fifty ended in another state."}, "notes": ["A learned potential took the relaxation's first steps, and DFT finished it. No distortion of lower symmetry was looked for, except any that an order of spins or orbitals brings, so the crystal may be unstable against one.", "The values with spin–orbit coupling rest on a further run, with no atom moved. All the others leave it out. In our tests on six compounds, our DFT code and VASP differed by 0.01 eV per atom on average in the coupling's effect on the formation energy.", "The hull is built from a list of measured and predicted phases of these elements, in the same method. Most of those were relaxed by a learned potential and then loosely by DFT, which in a few left the potential's cell as it was.", "In our tests the cohesive energies of 22 transition metals missed by 0.4 eV per atom on average, and a compound carries its elements' errors in proportion.", "A label such as O1 counts that element's sites, in the structure's order.", "The formation energy is relative to bcc W and O₂ molecules.", "The gap in r²SCAN is typically 20 to 30% too narrow, by our tests."], "values": {"formation_energy_eV_per_atom": -2.313, "energy_above_hull_meV_per_atom": 0, "cohesive_energy_eV_per_atom": 6.44, "band_gap_eV": 2.22, "gap_is_direct": true, "least_direct_gap_eV": 2.22, "density_g_per_cm3": 7.25, "volume_Å3_per_atom": 13.28, "magnetic_order": "none", "formation_energy_with_spin_orbit_eV_per_atom": -2.298, "band_gap_with_spin_orbit_eV": 2.2, "least_direct_gap_with_spin_orbit_eV": 2.2, "dimensions_of_bonding": 3, "is_polar": false, "nearest_neighbours_Å": {"W–O": 1.75}, "neighbours": {"W": "6 O at 1.75 to 2.18 Å [WO₆ octahedron, uneven bonds, angles 80 to 100°]", "O1": "2 W at 1.83 and 1.99 Å (155° apart)", "O2": "2 W at 1.75 and 2.18 Å (159° apart)", "O3": "2 W at 1.82 and 2.00 Å (162° apart)"}, "shortest_distances_of_other_pairs_Å": {"W–W": 3.72}, "lowest_mixture_of_other_formulas": [{"formula": "W25O73", "space_group": "P2/c", "share_of_atoms": 0.98, "formation_energy_eV_per_atom": -2.31, "structure_is_from": "the Materials Project"}, {"formula": "O2", "space_group": "C2/m", "share_of_atoms": 0.02, "formation_energy_eV_per_atom": -0.028, "structure_is_from": "the Materials Project"}], "energy_above_that_mixture_meV_per_atom": -49}, "measured": ["Measured on WO3 (γ, monoclinic I): band gap 2.6 eV (298 K).", "Measured on WO3 (monoclinic, P21/c): band gap 2.8 eV.", "Measured on WO3 (phase not stated): band gap 2.7 eV (indirect, approximate).", "Measured on WO3 (triclinic, P-1): cohesive energy 6.3084 eV per atom (0 K).", "Measured on WO3 (triclinic, P-1): density 7.16 g/cm³.", "Measured on WO3 (yellow, P21/c): formation enthalpy -200.8 kcal/mol (298 K).", "Measured on WO3 (phase not stated): formation enthalpy -836.8 kJ/mol (298 K, nonstoichiometric compound).", "Measured on WO3 (monoclinic, P21/c): formation enthalpy -842.7 kJ/mol (298 K).", "Measured on WO3 (P4/nmm): volume 13.83 Å³/atom (diffraction)."], "structure": {"cell": {"a": 5.285, "b": 5.193, "c": 7.742, "beta": 91.37}, "sites": [["W", "4e", 0.2458, 0.2351, 0.2139], ["O", "4e", 0.0395, 0.5372, 0.2827], ["O", "4e", 0.2482, 0.1849, 0.4941], ["O", "4e", 0.4687, 0.5315, 0.7173]], "relaxed_in": "r²SCAN", "before_relaxation": {"source": "a calculated one from the Materials Project", "space_group": "P2_1/c", "cell": {"a": 5.306, "b": 5.207, "c": 7.693, "beta": 91.5}, "sites": [["W", "4e", 0.2458, 0.2317, 0.2168], ["O", "4e", 0.0407, 0.5346, 0.284], ["O", "4e", 0.2483, 0.1829, 0.4939], ["O", "4e", 0.4668, 0.5373, 0.7162]]}}, "notes_on_the_results": {"notes": ["Through its 6 O, W shares corners with 6 W (W–O–W 155 to 162°).", "The strongest bonds, judged by their lengths, form a three-dimensional network, which would be layers without the W–O bonds of 2.18 Å or more.", "Another structure of this formula, a measured one (COD 2106293) in space group P-1, is level with the crystal, and has nearly the same volume.", "No moments survive from a start with parallel spins.", "The band gap is direct, at Γ."]}, "run_times": {"relaxation_and_ground_state": ["Our DFT code, r²SCAN single point, 3 runs (16 atoms): from 5 s (36 k-points) to 23 s (48 k-points, spin-polarised) on 4 vCPUs, summing to 44 s.", "Our DFT code, r²SCAN relaxation (16 atoms, 48 k-points, 6 steps): 24 s on 4 vCPUs (Intel Xeon Platinum 8259CL).", "Our DFT code, r²SCAN single point with band energies, 2 runs (16 atoms, 48 k-points): 8 s (bands at 21 k-points) and 10 s (bands at 96 k-points) on 4 vCPUs (AMD EPYC).", "Our DFT code, r²SCAN+SOC single point with band energies (16 atoms, 36 k-points, bands at 12 k-points): 8 s on 16 vCPUs (Intel Xeon).", "Together these used 7.9 vCPU-minutes."]}}